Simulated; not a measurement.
{"formula": "Zn2TeSe", "space_group": "P3m1", "property": "point defect", "of": {"defect": "Se on Zn's site", "site": ["Zn", "1b", "1/3", "2/3", 0.4679]}, "method": {"name": "HSE06 supercell at one k-point, with the atoms held where r²SCAN+rVV10 left them after a search in PBEsol, and corrected for its size", "program": "VASP 6.6.1, with our DFT code for the band gap and the permittivities, and pydefect 0.10.1 for the correction"}, "notes": ["Charges from +4 to −2 were calculated, in a supercell of 48 atoms whose images lie 10.7 Å apart. There, at one mean-value k-point, away from Γ, VASP relaxed 31 defect structures with PBEsol, and then, with r²SCAN+rVV10, the best at each charge that the defect held. A relaxation stops, often at its first step in the second functional, once it is predicted to gain under 4 meV more in the first or 8 meV in the second, and that gain is counted. One that runs out of steps may have up to 50 meV left. The size correction (after Kumagai and Oba) uses a static permittivity of 9.7 to 10.1 by axis. Of two sites it is on the one that is lowest at a charge of +4, by 0.71 eV in PBEsol. Its other charges were started only there, and on another site its levels may differ.", "Only the nearest neighbours are listed, so longer bonds may be left out.", "The remaining notes are on the crystal's structure and ground state.", "Without spin–orbit coupling, a narrow gap in r²SCAN+rVV10 of a compound of Sb, Te, Hg or Tl can be too wide as well as too narrow.", "With spin–orbit coupling a gap in r²SCAN+rVV10 is usually too narrow, so it needn't be nearer the real one than the gap without."], "caution": "Some of these results are doubtful; see the notes after them.", "structure": {"cell": {"a": 4.139, "c": 6.809}, "sites": [["Zn", "1a", 0, 0, 0], ["Zn", "1b", "1/3", "2/3", 0.4679], ["Te", "1a", 0, 0, 0.613], ["Se", "1b", "1/3", "2/3", 0.1092]], "relaxed_in": "r²SCAN+rVV10", "starting_structure": "a calculated one from the Alexandria database"}, "values": {"host_band_gap_eV": 1.5, "stable_charges": [2, 1, 0, -2], "transition_levels": [{"charges": "+2/+1", "above_valence_band_eV": 0.04, "below_conduction_band_eV": 1.46}, {"charges": "+1/0", "above_valence_band_eV": 0.29, "below_conduction_band_eV": 1.21}, {"charges": "0/-2", "above_valence_band_eV": 1.08, "below_conduction_band_eV": 0.42}]}, "ground_state": {"method": "r²SCAN+rVV10", "program": "our DFT code", "energy_above_hull_meV_per_atom": 36, "magnetic_order": "none"}, "notes_on_the_results": {"notes": ["VASP then ran HSE06 on five of the defect's structures and on the perfect cell, with the atoms held. Those are the states that were stable in r²SCAN or might become so, and the hybrid hasn't tested any other charge. The valence-band top is the perfect cell's highest level, moved by r²SCAN's step from its k-point to the true top, and the gap of 1.5 eV is HSE06's by our DFT code. These values leave out spin–orbit coupling, which narrows the ground state's gap by 0.26 eV.", "As the Fermi level rises through the gap, the defect's charge goes from +2 to +1, then 0, then −2. (+2/+1) lies 0.04 eV above the valence-band top and 1.46 eV below the conduction-band bottom. (+1/0) lies 0.29 eV above the valence-band top and 1.21 eV below the conduction-band bottom. (0/−2) lies 1.08 eV above the valence-band top and 0.42 eV below the conduction-band bottom. It takes more than one electron at once (negative U), and there the charge −1 lies 0.22 eV higher.", "Counting from the valence-band top, the study from r²SCAN+rVV10's energies, in the same gap, has (+2/+1) at 0.04 eV; (+1/0) at 0.30 eV; (0/−2) at 0.99 eV.", "At a charge of +2, it has 3 Te at 2.65 to 2.71 Å and 1 Se at 2.81 Å, where Zn had 1 Se at 2.44 Å and 3 Te at 2.59 Å. At a charge of +1, with one unpaired electron and 71% of the atoms' spin on two Se and two Te, it has 3 Te at 2.63 to 2.69 Å and 1 Se at 3.14 Å, where Zn had 1 Se at 2.44 Å and 3 Te at 2.59 Å, and lies 0.6 Å off the site. At a charge of 0, it has 2 Te at 2.64 Å and 1 Se at 2.65 Å, where Zn had 1 Se at 2.44 Å and 3 Te at 2.59 Å (of which 1 Te is now 3.39 Å away), and lies 1.0 Å off the site. At a charge of −2, it has 1 Zn at 2.37 Å and 1 Se at 2.39 Å, where Zn had 1 Se at 2.44 Å and 3 Te at 2.59 Å (of which 3 Te are now 2.93 to 3.56 Å away), and lies 1.6 Å off the site, and one Se atom has moved 1.0 Å away from the defect's site.", "That near the valence-band top, and at so high a charge, (+2/+1) may not lie in the gap at all, given the error of the correction for the cell's size.", "The remaining notes are on the crystal's structure and ground state.", "Another structure of this formula, one from Alexandria in space group I-42d, lies 22 meV per atom below the crystal."], "on_the_method": {"known_error": "This sort of defect wasn't checked systematically, but donors' levels deeper than 0.1 eV were 0.3 eV from measured ones on average, and anion vacancies' 0.5 eV."}}, "run_times": {"this_property": ["Our DFT code, r²SCAN single point, 2 runs (4 atoms): 5 s (144 k-points) and 7 s (450 k-points) on 4 vCPUs (AMD EPYC).", "Our DFT code, r²SCAN single point with band energies, 2 runs (4 atoms, 144 k-points): 5 s (bands at 4 k-points) and 9 s (bands at 82 k-points) on 4 vCPUs (AMD EPYC).", "Our DFT code, HSE06 single point (4 atoms, 196 k-points): 19 s on 16 vCPUs (AMD EPYC).", "Our DFT code, r²SCAN single point with band energies (4 atoms, 240 k-points, bands at 4 k-points): 5 s on 4 vCPUs (AMD EPYC).", "Our DFT code, r²SCAN DFPT Γ-point phonons, permittivity and Born charges with their ground state (4 atoms, 288 k-points, 972-point k-mesh for the density and further k-points of its own for the field's response): 25 s on 16 vCPUs (AMD EPYC).", "pydefect, finite-size charge corrections, 32 runs: 2 to 3 s each on 4 vCPUs (AMD EPYC), summing to 66 s.", "Its runs, timed or not, include those on the perfect crystal, and the semilocal search for the defect's structures."]}}